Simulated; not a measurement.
{"property": "hyperfine couplings of a paramagnetic defect, as ESR and ENDOR would see them", "host": "hexagonal La₂O₃", "formula": "La2O3", "defect": "Al on a site of La next to Hf on a site of La", "symbol": "Al_La–Hf_La", "charge": 0, "spin_S": "1/2", "method": "Every coupling is calculated by DFT, and not measured, in the plane-wave PAW program VASP 6.6.1 (a patched build), with the tensors as in Szász, Hornos, Marsman and Gali (Phys. Rev. B 88, 075202). Each is under its method's name: the screened hybrid HSE06; DD-PBE0, an unscreened hybrid with a share of 1/ε∞ = 0.225 of exact exchange (with ε∞ from r²SCAN in our DFT code); the meta-GGA r²SCAN; or the GGA PBEsol. With less exact exchange a trapped carrier tends to spread further. The cell has 120 sites, on r²SCAN's lattice from our DFT code, with the Γ point alone, a cutoff of 400 eV and the PAW files Al_GW, Hf_sv, La_GW and O. The starting structure and the spin came from an earlier search over sites, shapes and spins, in r²SCAN and HSE06 in our DFT code. HSE06 relaxed it at that spin, aiming at forces under 0.05 eV/Å. Each method was then made self-consistent at that one structure and spin, from HSE06's orbitals. The contact term includes VASP's perturbative term for the core's polarisation at O, which VASP finds with a GGA's potential in every method. It leaves out the frozen core's polarisation at Al, Hf and La. No quadrupole coupling is given for Hf and La, as the field gradient there depends too much on the PAW file or on spin–orbit coupling. The calculation is scalar-relativistic, with no spin–orbit coupling, and so has no g shift and no orbital term. It has no vibrations either. Nuclear spins, moments and abundances are from EasySpin's table, after Stone (IAEA INDC(NDS)-0658 and 0650).", "lab_check": "Couplings of a host's own d metal, or of a guest like it, with spin in its d shell are hardly checked, and may be as poor as those of other transition metals. For transition-metal guests' own nuclei, the method missed its check against 28 measured couplings: HSE06's median error in a coupling's size was 39%, with 8 within 30%. DD-PBE0's was 39%, r²SCAN's 51% and PBEsol's 48%. Even the 16 d³ and d⁵ ions of V to Fe, which have little orbital moment, were all too small in size in HSE06, by 30 to 57%. The 5 d⁷ and d⁸ ions of Co, Ni and Cu, whose orbital term is left out, were all too large, by 15 to 216%. For nuclei other than transition-metal guests' own, the method passed its check against 73 measured couplings of 45 centres: HSE06's median error in a coupling's size was 7%, with 65 within 30%. DD-PBE0's was 7%, r²SCAN's 10% and PBEsol's 19%. HSE06's median error in 16 measured quadrupole couplings' sizes was 8%, and 58 of 71 centres had the point group of their source's model. Signs weren't checked, and many of the measured values were read from abstracts or from others' tables. Another 8 measured centres have no finished calculation.", "known_error": "In tests in HSE06 on a few centres, the largest coupling of the atom with the most spin changed by up to 7% in a cell twice as large (5 centres, in SiC, AlN, Si₃N₄ and HfO₂), by up to 3% with a higher cutoff and finer grids (9 centres), and by under 1% when relaxed further (10). In the first two of those tests, weaker couplings changed by up to 11% and 6%. All of those were at the Γ point. For five more centres in smaller cells of InGaZnO₄, In₂O₃ and ZnO, three of them at a mean-value point, the higher cutoff and finer grids changed none by over 4%. In narrower gaps the spin reaches further, and the errors are larger: for Se⁺ in Si, in PBEsol, 512 sites on a mesh changed the nearest Si's coupling by about 20%, and a weaker one by over a factor of two. Each PAW file was tested on a few small radicals or free ions, against all-electron X2C in PySCF in the same functional, with the coupling's operator by our own code. Each isotope below has VASP's error in a for the worst test with s-like spin, and for the worst with pure p or d spin, whose a comes from polarisation alone, where there was such a test. Those errors are percentages of the all-electron HSE06 value, and a positive one lies on the side away from zero. With p or d spin, much of r²SCAN's and PBEsol's difference from HSE06 in a is this error in the core's treatment, so b and the atoms' spins compare the functionals more fairly. The field gradients weren't tested in that way. Quadrupole couplings of B, Zn, Ga, Ge and In may be somewhat off. Searching 61 defects again, with three times the random moves, found a lower state at 7 of their 183 stable charges (4%).", "definitions": "Couplings are for H = S·A·I, with the state's whole spin S, and include the sign of the isotope's magnetic moment. The isotropic part a is the contact term. The axial part b is half of the dipolar principal value of largest size, so an axial tensor has a + 2b along its axis and a − b across it. At g = 2, 28.0 MHz splits a line by 1 mT. Vzz is the electric field gradient's principal value of largest size, and η is |Vxx − Vyy|/|Vzz|. In the methods other than HSE06, b and Vzz are from the principal values whose axes lie nearest to HSE06's. An atom's spin is the net spin, in electrons, of all the space that is nearer to it than to any other atom, so a vacancy's is shared among its neighbours. The parts by angular momentum are those within its PAW sphere, which misses much of a diffuse orbital and can take in some of a neighbour's. Places are in Å from the defect's middle. They and the axes are in the Cartesian frame of the primitive cell below. A small v is a vacancy.", "notes": ["In the search this charge was never the lowest, at any Fermi level in the gap, so it would be seen only out of equilibrium, as after light or irradiation.", "Spin lies in the d shell of La. Except in high-spin d⁵ and octahedral d³, the missing orbital term can change its couplings by up to a factor of three, or even their sign.", "The quadrupole coupling of Al may be somewhat too small, through its PAW file."], "structure_in_HSE06": {"in_words": "One Hf lies on a 7-fold site of La, with 6 O at 2.10 to 2.16 Å. One Al lies 0.62 Å from a 7-fold site of La, with 4 O at 1.78 to 1.81 Å. Those two atoms are 3.56 Å apart. Of the host's other atoms, these have drawn together: O–La from 3.68 to 2.80 Å.", "atoms_as_element_x_y_z_spin": ["Hf -0.96 0.54 -1.40 0.00", "Al 0.96 -0.54 1.40 0.01", "O -0.44 0.26 2.15 0.00", "O 0.64 -0.37 -0.37 0.03", "O 2.55 0.33 1.45 0.05", "O 0.97 -2.36 1.47 0.05", "O -2.49 1.42 -2.53 0.00", "O -2.51 -0.42 -0.34 0.00", "O -0.90 2.37 -0.34 0.00", "O -0.91 -1.26 -2.54 0.00", "O 0.62 1.41 -2.57 0.00", "La 2.88 0.40 -1.07 0.15", "La 1.09 -2.68 -1.08 0.16", "O 1.26 2.12 3.60 0.00", "O -1.31 -2.05 3.62 0.00", "O 3.43 -1.96 3.50 0.00", "La -0.91 2.74 -4.20 0.00", "La -2.84 -0.63 -4.19 0.00", "O -0.94 0.49 -4.98 0.00", "La 1.01 -0.57 -4.22 0.00", "La -0.80 2.67 2.06 0.00", "La -2.73 -0.64 2.04 0.00", "La -4.72 0.45 -1.06 0.00", "La -2.78 3.85 -1.06 0.00"]}, "spin_on_all_atoms_by_element": {"HSE06": {"Al": 0.01, "Hf": 0.0, "La": 0.56, "O": 0.43}, "DD-PBE0": {"Al": 0.01, "Hf": 0.0, "La": 0.56, "O": 0.43}, "r²SCAN": {"Al": 0.01, "Hf": 0.0, "La": 0.58, "O": 0.41}, "PBEsol": {"Al": 0.01, "Hf": 0.0, "La": 0.59, "O": 0.4}}, "isotopes": {"¹⁷⁷Hf": {"I": "7/2", "γ/2π_MHz/T": 1.728, "Q_barn": 3.37, "natural_abundance_percent": 18.6, "tests_on_radicals": {"with pure d spin": "none", "with s-like spin": {"all_electron_a_in_HSE06_MHz": 511, "VASP's_error_percent": {"HSE06": 10, "r²SCAN": 10, "PBEsol": 12}}, "VASP's_error_in_b_in_HSE06_percent": -7}}, "²⁷Al": {"I": "5/2", "γ/2π_MHz/T": 11.103, "Q_barn": 0.1466, "natural_abundance_percent": 100.0, "tests_on_radicals": {"with s-like spin": {"all_electron_a_in_HSE06_MHz": 640, "VASP's_error_percent": {"HSE06": -1, "r²SCAN": -5, "PBEsol": 0}}, "with pure p spin": {"all_electron_a_in_HSE06_MHz": -118, "VASP's_error_percent": {"HSE06": 4, "r²SCAN": 11, "PBEsol": -4}}, "VASP's_error_in_b_in_HSE06_percent": 0}}, "¹³⁹La": {"I": "7/2", "γ/2π_MHz/T": 6.061, "Q_barn": 0.2, "natural_abundance_percent": 99.91, "tests_on_radicals": {"with pure d spin": "none", "with s-like spin": {"all_electron_a_in_HSE06_MHz": 2920, "VASP's_error_percent": {"HSE06": -8, "r²SCAN": -11, "PBEsol": -17}}, "VASP's_error_in_b_in_HSE06_percent": -2}}, "¹⁷O": {"I": "5/2", "γ/2π_MHz/T": -5.774, "Q_barn": -0.0256, "natural_abundance_percent": 0.038, "tests_on_radicals": {"with s-like spin": {"all_electron_a_in_HSE06_MHz": -275, "VASP's_error_percent": {"HSE06": 3, "r²SCAN": 15, "PBEsol": 6}}, "with pure p spin": {"all_electron_a_in_HSE06_MHz": -58.8, "VASP's_error_percent": {"HSE06": 5, "r²SCAN": 69, "PBEsol": 19}}, "VASP's_error_in_b_in_HSE06_percent": 2}}}, "about_the_shells": "No symmetry was imposed on the runs. The approximate point group has those of the crystal's operations that keep the nearby atoms within 0.07 Å (0.2 Å in a flexible network, if its bonds match), and the main spins and their couplings within 15%, in HSE06 or on a mesh if one was run. Spins and tensors are averaged over it, since the supercell and its k-point often have less symmetry than the defect. Where they split like nuclei by more than that, the group found is too low. A shell is the nuclei of one element that lie about as far from the defect's middle and whose principal values match within about 5% of the largest, by symmetry or by chance. Its values are their mean, and its place, neighbours and axis are those of one of them. Only the defect's own atoms, those with the most spin and the most strongly coupled are given, and none that lies nearly as close to the defect's image in the next cell. The values are for one frozen structure, whose spin can be gathered on fewer atoms than ESR finds. A real centre that hops or tunnels between like distortions shows their average, and one on another of the host's sites may differ.", "approximate_point_group": "C1", "shells": [{"nucleus": "¹⁷⁷Hf", "count": 1, "role": "the defect's own", "place_Å": "-0.96 0.54 -1.40", "from_the_nearest_atom_with_the_most_spin_Å": 3.83, "neighbours": "6 O at 2.10 to 2.16 Å", "spin_on_each_atom": {"HSE06": 0.002, "DD-PBE0": 0.002, "r²SCAN": 0.002, "PBEsol": 0.002}, "spin_in_its_sphere_in_HSE06": {"d": 0.001}, "isotropic_a_MHz": {"HSE06": 9.76, "DD-PBE0": 9.77, "r²SCAN": 8.45, "PBEsol": 9.22}, "axial_b_MHz": {"HSE06": 0.17, "DD-PBE0": 0.17, "r²SCAN": 0.15, "PBEsol": 0.12}, "principal_values_in_HSE06_MHz": [10.1, 9.7, 9.49], "axis_of_b_in_HSE06": "0.85 -0.53 0.06"}, {"nucleus": "²⁷Al", "count": 1, "role": "the defect's own", "place_Å": "0.96 -0.54 1.40", "from_the_nearest_atom_with_the_most_spin_Å": 3.27, "neighbours": "4 O at 1.78 to 1.81 Å", "spin_on_each_atom": {"HSE06": 0.009, "DD-PBE0": 0.009, "r²SCAN": 0.007, "PBEsol": 0.008}, "spin_in_its_sphere_in_HSE06": {"p": -0.001, "d": 0.001}, "isotropic_a_MHz": {"HSE06": 1.31, "DD-PBE0": 1.42, "r²SCAN": 2.85, "PBEsol": 3.89}, "axial_b_MHz": {"HSE06": 0.45, "DD-PBE0": 0.44, "r²SCAN": 0.37, "PBEsol": 0.41}, "principal_values_in_HSE06_MHz": [2.2, 0.94, 0.8], "axis_of_b_in_HSE06": "-0.65 0.39 0.65", "quadrupole_coupling_eQVzz/h_MHz": {"HSE06": 6.98, "DD-PBE0": 6.95, "r²SCAN": 6.61, "PBEsol": 6.68}, "η_in_HSE06": 0.41}, {"nucleus": "¹³⁹La", "count": 1, "role": "the one with the most spin in HSE06", "place_Å": "1.09 -2.68 -1.08", "neighbours": "7 O at 2.34 to 3.11 Å", "spin_on_each_atom": {"HSE06": 0.163, "DD-PBE0": 0.161, "r²SCAN": 0.16, "PBEsol": 0.142}, "spin_in_its_sphere_in_HSE06": {"s": 0.002, "p": 0.005, "d": 0.072, "f": 0.015}, "isotropic_a_MHz": {"HSE06": 61.2, "DD-PBE0": 60.2, "r²SCAN": 71.6, "PBEsol": 63.9}, "axial_b_MHz": {"HSE06": 7.52, "DD-PBE0": 7.87, "r²SCAN": 6.64, "PBEsol": 7.88}, "principal_values_in_HSE06_MHz": [76.3, 54.2, 53.3], "axis_of_b_in_HSE06": "0.76 0.57 0.32"}, {"nucleus": "¹³⁹La", "count": 1, "place_Å": "2.88 0.40 -1.07", "from_the_nearest_atom_with_the_most_spin_Å": 3.56, "neighbours": "7 O at 2.33 to 3.04 Å", "spin_on_each_atom": {"HSE06": 0.151, "DD-PBE0": 0.15, "r²SCAN": 0.149, "PBEsol": 0.134}, "spin_in_its_sphere_in_HSE06": {"s": 0.002, "p": 0.005, "d": 0.065, "f": 0.015}, "isotropic_a_MHz": {"HSE06": 55.0, "DD-PBE0": 54.2, "r²SCAN": 67.1, "PBEsol": 61.2}, "axial_b_MHz": {"HSE06": 7.94, "DD-PBE0": 8.25, "r²SCAN": 7.06, "PBEsol": 7.9}, "principal_values_in_HSE06_MHz": [70.9, 47.4, 46.8], "axis_of_b_in_HSE06": "0.14 0.94 -0.31"}, {"nucleus": "¹³⁹La", "count": 1, "place_Å": "4.93 -2.84 -1.11", "from_the_nearest_atom_with_the_most_spin_Å": 3.84, "neighbours": "7 O at 2.33 to 2.82 Å", "spin_on_each_atom": {"HSE06": 0.091, "DD-PBE0": 0.092, "r²SCAN": 0.093, "PBEsol": 0.092}, "spin_in_its_sphere_in_HSE06": {"p": 0.003, "d": 0.042, "f": 0.011}, "isotropic_a_MHz": {"HSE06": -19.7, "DD-PBE0": -19.9, "r²SCAN": -16.1, "PBEsol": -9.84}, "axial_b_MHz": {"HSE06": 4.98, "DD-PBE0": 5.22, "r²SCAN": 4.87, "PBEsol": 5.3}, "principal_values_in_HSE06_MHz": [-25.8, -23.5, -9.7], "axis_of_b_in_HSE06": "0.77 -0.44 -0.46"}, {"nucleus": "¹³⁹La", "count": 1, "place_Å": "6.98 0.49 -1.08", "from_the_nearest_atom_with_the_most_spin_Å": 6.69, "neighbours": "7 O at 2.33 to 2.81 Å", "spin_on_each_atom": {"HSE06": 0.006, "DD-PBE0": 0.006, "r²SCAN": 0.008, "PBEsol": 0.009}, "spin_in_its_sphere_in_HSE06": {"d": 0.003, "f": 0.002}, "isotropic_a_MHz": {"HSE06": 14.7, "DD-PBE0": 14.8, "r²SCAN": 13.2, "PBEsol": 15.3}, "axial_b_MHz": {"HSE06": 0.48, "DD-PBE0": 0.48, "r²SCAN": 0.42, "PBEsol": 0.48}, "principal_values_in_HSE06_MHz": [15.7, 14.3, 14.1], "axis_of_b_in_HSE06": "0.73 -0.67 0.09"}, {"nucleus": "¹³⁹La", "count": 1, "place_Å": "-0.89 -3.89 2.02", "from_the_nearest_atom_with_the_most_spin_Å": 3.87, "neighbours": "7 O at 2.40 to 2.87 Å", "spin_on_each_atom": {"HSE06": 0.006, "DD-PBE0": 0.006, "r²SCAN": 0.008, "PBEsol": 0.01}, "spin_in_its_sphere_in_HSE06": {"d": 0.003, "f": 0.001}, "isotropic_a_MHz": {"HSE06": 13.8, "DD-PBE0": 13.9, "r²SCAN": 11.3, "PBEsol": 13.5}, "axial_b_MHz": {"HSE06": 0.45, "DD-PBE0": 0.45, "r²SCAN": 0.4, "PBEsol": 0.49}, "principal_values_in_HSE06_MHz": [14.7, 13.5, 13.2], "axis_of_b_in_HSE06": "-0.49 0.87 0.04"}, {"nucleus": "¹⁷O", "count": 2, "place_Å": "2.55 0.33 1.45", "from_the_nearest_atom_with_the_most_spin_Å": 4.19, "neighbours": "1 Al at 1.81 Å and 3 La at 2.51 to 2.55 Å", "spin_on_each_atom": {"HSE06": 0.052, "DD-PBE0": 0.052, "r²SCAN": 0.048, "PBEsol": 0.042}, "spin_in_its_sphere_in_HSE06": {"s": 0.001, "p": 0.013}, "isotropic_a_MHz": {"HSE06": -4.28, "DD-PBE0": -4.16, "r²SCAN": -5.19, "PBEsol": -1.91}, "core's_part_of_a_in_HSE06_MHz": 2.22, "axial_b_MHz": {"HSE06": -3.12, "DD-PBE0": -3.13, "r²SCAN": -3.14, "PBEsol": -2.34}, "principal_values_in_HSE06_MHz": [-10.5, -1.27, -1.04], "axis_of_b_in_HSE06": "0.00 0.97 0.22", "quadrupole_coupling_eQVzz/h_MHz": {"HSE06": -1.6, "DD-PBE0": -1.59, "r²SCAN": -1.46, "PBEsol": -1.35}, "η_in_HSE06": 0.52}], "agreement_between_methods": {"about": "Each is against HSE06. The overlap is 1 − Σ|s − s′|/Σ(|s| + |s′|) over all atoms, and is 1 where their spins are the same. The counts and the mean are over the shells above that have a principal value of 5 MHz or more in HSE06, and the mean is of the changes' sizes, in the principal value whose axis lies nearest to that of HSE06's largest. DD-PBE0 has nearly HSE06's share of exact exchange in this host, so their agreement is little test.", "DD-PBE0": {"overlap_of_the_atoms'_spins": 1.0, "shells_with_the_same_sign_of_a": "7 of 7", "same_strongest_shell": true, "mean_change_in_the_largest_principal_value_percent": 1}, "r²SCAN": {"overlap_of_the_atoms'_spins": 0.96, "shells_with_the_same_sign_of_a": "7 of 7", "same_strongest_shell": true, "mean_change_in_the_largest_principal_value_percent": 13}, "PBEsol": {"overlap_of_the_atoms'_spins": 0.9, "shells_with_the_same_sign_of_a": "7 of 7", "same_strongest_shell": true, "mean_change_in_the_largest_principal_value_percent": 14}}, "host_crystal": {"space_group": "P-3m1", "primitive_cell_Å": ["3.9352 0.0000 0.0000", "-1.9676 3.4080 0.0000", "0.0000 0.0000 6.1270"], "supercell_matrix": [[2, 4, 0], [2, -2, 0], [-1, -2, -2]], "nearest_image_Å": 13.6}, "run_times": ["a rough start in PBEsol or PBEsol+U, an HSE06 relaxation, and the couplings in HSE06 and then in the three other methods, in VASP (120 atoms): 21,269 s on 16 vCPUs (AMD EPYC)."]}